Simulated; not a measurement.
{"formula": "TiV2Se4", "space_group": "Fdd2", "property": "Bader charges", "method": {"name": "r²SCAN, with Bader's analysis of the density", "program": "our DFT code", "known_error": "In our tests on over 100 crystals, our DFT code's and VASP's mean charges of an element differed by 0.01 e in the median, and by about 0.3 e at most, in perchlorates, where our DFT code's match a calculation with all the electrons."}, "notes": ["Sites are numbered by element in the order of the structure's list, and are given only where an element's atoms differ by 0.05 e or more.", "A Bader charge is not an oxidation state: in a salt it's usually smaller, and in an alloy it also counts how the atoms share the space.", "Our own script averages the atoms' charges, and gives any maximum of the density on a bond between two like atoms of a non-metal or metalloid to those atoms.", "The remaining notes are on the crystal's structure and ground state.", "r²SCAN can choose the wrong magnetic order, or give one to a crystal that really has none."], "caution": "The crystal's structure or ground state is in some doubt; see the notes after the results.", "structure": {"cell": {"a": 11.91, "b": 12.646, "c": 7.482}, "sites": [["Ti", "8a", 0, 0, 0], ["V", "16b", 0.0033, 0.2429, 0.7854], ["Se", "16b", 0.1218, 0.3297, 0.0312], ["Se", "16b", 0.1235, 0.0843, 0.2813]], "relaxed_in": "r²SCAN", "starting_structure": "a calculated one from the Alexandria database"}, "values": {"mean_charges_e": {"Ti": 1.65, "V": 1.27, "Se": -1.05}, "charges_of_unlike_sites_e": {"Se1": -1.0, "Se2": -1.09}, "mean_basin_volumes_Å3": {"Ti": 10.0, "V": 11.3, "Se": 27.1}}, "ground_state": {"method": "r²SCAN", "program": "our DFT code", "energy_above_hull_meV_per_atom": 21, "magnetic_order": "antiferromagnetic"}, "notes_on_the_results": {"notes": ["The remaining notes are on the crystal's structure and ground state.", "The crystal's relaxation began in space group Cc with 14 atoms in the primitive cell, and ended within 0.03 Å of the higher symmetry of space group Fdd2.", "Without a U, the gap in r²SCAN of a compound with moments on an open d shell can be several times too narrow."]}, "run_times": {"this_property": ["Our DFT code, r²SCAN single point with Bader charges (14 atoms, 189 k-points, spin-polarised): 88 s on 16 vCPUs (Intel Xeon)."]}}